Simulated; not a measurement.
{"formula": "CoSnF6", "space_group": "R-3", "property": "orbital make-up of the electronic states", "method": {"name": "r²SCAN+U (U = 2.3 eV on Co), with Löwdin's projections of the states", "program": "our DFT code", "known_error": "In our tests on eleven compounds of Cr to Ni, VASP's U, which acts on other orbitals than our DFT code's, gave the d states 1 to 9 points more of the valence edge, in one made the lowest empty state another band's, and moved the d states' centre up by up to 0.4 eV and the anion's p down by up to 0.6 in the five where those were compared, while another choice of orbitals often changes a share by 10 to 60% of itself."}, "notes": ["Our DFT code projects the states on free atoms' orbitals, made orthogonal by Löwdin's method, and our own script averages over energy, so counts and shares are approximate.", "A shell's centre is the mean energy of the middle 80% of its filled states, over all its element's atoms, and its marks are the means around their 10% and 90% points. Its count includes its share of the bonds, so a formally empty shell has one too.", "What a shell has below the lowest energy that is counted, as in the 2s bands of N, O and F, is left out, so its count can be short.", "Energies are from the valence-band top, and states are counted down to −12 eV, or −17 for Sn 5s. A shell may have gaps between its marks, so its centre is a mean and needn't be a level. Weight in a distant band can pull a mark far out, and the centre too.", "The U lowers the filled states of the shell that it acts on and raises the empty ones, so these figures depend on its size.", "The shares of the highest filled and the lowest empty state are means over any states that are degenerate with them. Those within 0.3 eV can differ, since a flatter band nearby can outweigh that state.", "The rest of the states lies in shells that aren't named, such as most elements' outer s, or in no orbital, as between the atoms. At the lowest empty state it is so large that the named shells are a poor description. Most metals' empty p shells aren't projected on, so their neighbours' counts and shares take in part of that weight.", "These states are calculated without spin–orbit coupling, which would split Sn 5p.", "The remaining notes are on the crystal's structure and ground state.", "In our tests on five chlorides and bromides, the gap in r²SCAN with a U was up to 1.5 eV too narrow. We have tested no fluoride, whose gap may be several eV too narrow.", "r²SCAN+U can choose the wrong magnetic order, or give one to a crystal that really has none."], "caution": "The crystal's structure or ground state is in some doubt; see the notes after the results.", "values": {"filled_shells": {"Co 3d": {"electrons_per_atom": 7.1, "centre_eV": -2.0, "lower_mark_eV": -5.2, "upper_mark_eV": 0.0}, "Sn 5s": {"electrons_per_atom": 0.5, "centre_eV": -7.91, "lower_mark_eV": -8.0, "upper_mark_eV": -6.1}, "Sn 5p": {"electrons_per_atom": 0.6, "centre_eV": -5.39, "lower_mark_eV": -6.2, "upper_mark_eV": -3.4}, "F 2p": {"electrons_per_atom": 5.6, "centre_eV": -3.86, "lower_mark_eV": -6.1, "upper_mark_eV": -2.6}}, "shares_within_0.3_eV_of_the_valence_band_top_percent": {"Co 3d": 89, "F 2p": 11}, "shares_within_0.3_eV_of_the_conduction_band_bottom_percent": {"Sn 5s": 44, "F 2p": 15, "Co 3d": 2, "Sn 5p": 1, "the rest": 38}, "shares_of_the_highest_filled_state_percent": {"Co 3d": 87, "F 2p": 13}, "shares_of_the_lowest_empty_state_percent": {"Sn 5s": 44, "F 2p": 13, "Co 3d": 1, "the rest": 42}}, "structure": {"cell": {"a": 5.176, "c": 13.853}, "sites": [["Co", "3a", 0, 0, 0], ["Sn", "3b", 0, 0, 0.5], ["F", "18f", 0.0066, 0.373, 0.2489]], "relaxed_in": "r²SCAN+U (U = 2.3 eV on Co)", "starting_structure": "a calculated one from the Materials Project"}, "ground_state": {"method": "r²SCAN+U", "program": "our DFT code", "energy_above_hull_meV_per_atom": 0, "magnetic_order": "antiferromagnetic"}, "notes_on_the_results": {"notes": ["The remaining notes are on the crystal's structure and ground state.", "The electrons with a U may settle in several states, and this is the lowest that a search found in this cell."]}, "run_times": {"this_property": ["Our DFT code, r²SCAN+U single point with density of states (16 atoms, 6×6×6 k-mesh, 13×13×13 k-mesh for the density of states, spin-polarised): 26 s on 16 vCPUs (AMD EPYC)."]}}